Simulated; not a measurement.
{"formula": "Na5PuO5", "space_group": "C2/m", "property": "magnetic ground state among collinear orders", "method": {"name": "r²SCAN", "program": "dft", "known_error": "On compounds of Ce, Yb and the actinides in our tests, it told rightly whether a magnet has a net moment or is an antiferromagnet in 29 of 41, and gave moments to 30 of 43 that have no magnetic order."}, "notes": ["The moments are spins alone, and a site's is that within a sphere whose radius is about 0.4 of its atom's shortest bond.", "A label such as O2 counts that element's sites, in the structure's order.", "The values with spin–orbit coupling rest on a further run, with no atom moved and the spins started along c. All the others leave it out. A small change in an actinide's spin doesn't show that the coupling matters little.", "A partly filled 5f shell has several states in r²SCAN, and a calculation can end in one that is up to 0.1 eV per atom above the lowest, with another gap and another ranking of the magnetic orders.", "The moments on plutonium are the spins alone, without the orbital moment, which opposes the spin and is usually as large or larger. The real moments on plutonium, and their order, may be quite different, or they may vanish.", "r²SCAN puts the filled 5f levels of plutonium too high and the empty ones too low, so the real gap may be much wider than r²SCAN's, as it was by 1.5 to 2 eV in our tests of three dioxides.", "With spin–orbit coupling a gap in r²SCAN is usually too narrow, so it needn't be nearer the real one than the gap without."], "caution": "Some of these results are doubtful; see the notes after them.", "structure": {"cell": {"a": 10.881, "b": 4.585, "c": 6.536, "beta": 108.75}, "sites": [["Na", "2a", 0, 0, 0], ["Na", "4i", 0.301, 0, 0.1709], ["Na", "4i", 0.321, 0, 0.6437], ["Pu", "2c", 0, 0, 0.5], ["O", "2d", 0, 0.5, 0.5], ["O", "4i", 0.1384, 0, 0.3384], ["O", "4i", 0.1501, 0, 0.8044]], "relaxed_in": "r²SCAN", "starting_structure": "a calculated one from the Open Quantum Materials Database"}, "values": {"magnetic_order": "antiferromagnetic", "kind_of_order_is_decided_in_this_method": true, "net_moment_μB_per_formula_unit": 0.0, "site_moments_μB": {"Pu": [2.78, -2.78], "O2": [0.06, -0.06], "O3": [0.06, -0.06]}, "with_spin_orbit": {"sizes_of_spin_moments_μB": {"Pu": 2.57}}, "without_it_on_the_same_k_points": {"sizes_of_spin_moments_μB": {"Pu": 2.78}}, "list_of_orders": [{"order": "the ground state's order (spins opposed in all of the Pu–Pu pairs at 4.58 Å, half at 5.90 Å and none at 6.54 Å)", "energy_meV_per_magnetic_atom": -9.9}, {"order": "spins opposed in all of the Pu–Pu pairs at 4.58 Å, half at 5.90 Å and all at 6.54 Å", "energy_meV_per_magnetic_atom": -9.8}, {"order": "spins opposed in none of the Pu–Pu pairs at 4.58 Å, none at 5.90 Å and all at 6.54 Å", "energy_meV_per_magnetic_atom": -0.1}, {"order": "spins opposed in none of the Pu–Pu pairs at 4.58 Å, all at 5.90 Å and all at 6.54 Å", "energy_meV_per_magnetic_atom": -0.1}, {"order": "parallel spins", "energy_meV_per_magnetic_atom": 0}]}, "ground_state": {"method": "r²SCAN", "program": "dft", "energy_above_hull_meV_per_atom": 0}, "notes_on_the_results": {"notes": ["By their coarse meshes of k-points, the list's energies can be several meV off.", "Spins are opposed in all of the Pu–Pu pairs at 4.58 Å and in half at 5.90 Å. The spins form alternating (110) layers, 4.2 Å apart. The pairs that O bridges at over 140° are Pu–O–Pu at 4.58 Å (180°), all opposed.", "This is the lowest state found from seven collinear starts. The list's distances and energies, per Pu, are from rougher runs with fewer k-points, on the structure relaxed from parallel spins. With the full k-points, and relaxed only where that promised a gain, this state lies 9.9 meV per Pu below parallel spins. Relaxing this order promised next to no gain, so its structure is the one to which the parallel start relaxed. The list leaves out further states, from 0.0 up."]}}